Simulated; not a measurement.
{"formula": "YPd5Sn", "space_group": "P4/mmm", "property": "Bader charges", "method": {"name": "r²SCAN, with Bader's analysis of the density", "program": "our DFT code", "known_error": "In our tests on over 100 crystals, our DFT code's and VASP's mean charges of an element differed by 0.01 e in the median, and by about 0.3 e at most, in perchlorates, where our DFT code's match a calculation with all the electrons."}, "notes": ["Sites are numbered by element in the order of the structure's list, and are given only where an element's atoms differ by 0.05 e or more.", "A Bader charge is not an oxidation state: in a salt it's usually smaller, and in an alloy it also counts how the atoms share the space.", "Our own script averages the atoms' charges, and gives any maximum of the density on a bond between two like atoms of a non-metal or metalloid to those atoms.", "Electrons between the atoms, as in an electride, count as an atom's unless the density has a maximum there.", "The values leave out spin–orbit coupling."], "values": {"mean_charges_e": {"Y": 1.74, "Pd": -0.5, "Sn": 0.76}, "charges_of_unlike_sites_e": {"Pd1": -0.57, "Pd2": -0.48}, "mean_basin_volumes_Å3": {"Y": 13.2, "Pd": 19.1, "Sn": 17.0}}, "structure": {"cell": {"a": 4.106, "c": 7.466}, "sites": [["Y", "1a", 0, 0, 0], ["Pd", "1c", 0.5, 0.5, 0], ["Pd", "4i", 0, 0.5, 0.275], ["Sn", "1d", 0.5, 0.5, 0.5]], "relaxed_in": "r²SCAN", "starting_structure": "a calculated one from the Alexandria database"}, "ground_state": {"method": "r²SCAN", "program": "our DFT code", "energy_above_hull_meV_per_atom": 17, "magnetic_order": "none"}, "run_times": {"this_property": ["Our DFT code, r²SCAN single point with Bader charges (7 atoms, 720 k-points): 20 s on 4 vCPUs (AMD EPYC)."]}}